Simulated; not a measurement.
{"formula": "Cs3AuO2", "space_group": "P2_1/c", "property": "Mössbauer parameters", "of": {"nucleus": "197Au"}, "method": {"name": "r²SCAN+rVV10", "program": "dft", "known_error": "Those of linear gold(I) were 11 to 38% too small, and those of square-planar gold(III) up to 1.9 mm/s off, most of all where the measured one is near zero."}, "notes": ["Spin–orbit coupling is left out, which can move the gradients at and beside Au. In our tests it moved some heavy elements' by next to nothing, and Bi's in Bi₂Se₃ by over half.", "The line was fitted to shifts from −1.47 to +2.45 mm/s, so one outside that range may be further off.", "The remaining notes are on the crystal's structure and ground state.", "In our tests on compounds of Rh, Ir, Pd, Pt or Au with oxygen or a halogen, the gap in r²SCAN+rVV10 was typically 30 to 50% narrower than HSE06's, which may itself be too wide.", "With spin–orbit coupling a gap in r²SCAN+rVV10 is usually too narrow, so it needn't be nearer the real one than the gap without."], "caution": "The crystal's structure or ground state is in some doubt; see the notes after the results.", "structure": {"cell": {"a": 10.098, "b": 19.676, "c": 13.823, "beta": 132.58}, "sites": [["Cs", "4e", 0.0472, 0.0898, 0.078], ["Cs", "4e", 0.0799, 0.0894, 0.5733], ["Cs", "4e", 0.1534, 0.2489, 0.7765], ["Cs", "4e", 0.2353, 0.0706, 0.9138], ["Cs", "4e", 0.2404, 0.5961, 0.2982], ["Cs", "4e", 0.2618, 0.5862, 0.7944], ["Cs", "4e", 0.3399, 0.7441, -0.0017], ["Cs", "4e", 0.4047, 0.2333, 0.6387], ["Cs", "4e", 0.432, 0.5629, 0.1332], ["Au", "4e", 0.099, 0.7486, 0.1135], ["Au", "4e", 0.2407, 0.0786, 0.409], ["Au", "4e", 0.4425, 0.5795, 0.6391], ["O", "4e", 0.0645, 0.1803, 0.9137], ["O", "4e", 0.0672, 0.0055, 0.3645], ["O", "4e", 0.2625, 0.6765, 0.1406], ["O", "4e", 0.282, 0.508, 0.6165], ["O", "4e", 0.398, 0.1531, 0.8343], ["O", "4e", 0.4167, 0.1503, 0.4542]], "relaxed_in": "r²SCAN+rVV10", "starting_structure": "a measured one from the Crystallography Open Database"}, "values": {"sites": {"Au1": {"isomer_shift_mm_per_s": null, "quadrupole_splitting_mm_per_s": -6.34, "Vzz_1e21_V_per_m2": -59.7, "asymmetry": 0.04, "Vzz_axis": "towards a neighbouring O"}, "Au2": {"isomer_shift_mm_per_s": null, "quadrupole_splitting_mm_per_s": -6.27, "Vzz_1e21_V_per_m2": -59.1, "asymmetry": 0.08, "Vzz_axis": "towards a neighbouring O"}, "Au3": {"isomer_shift_mm_per_s": null, "quadrupole_splitting_mm_per_s": -6.31, "Vzz_1e21_V_per_m2": -59.4, "asymmetry": 0.02, "Vzz_axis": "towards a neighbouring O"}}}, "ground_state": {"method": "r²SCAN+rVV10", "program": "dft", "energy_above_hull_meV_per_atom": 0, "magnetic_order": "none"}, "notes_on_the_results": {"notes": ["The parameters are for atoms at rest. Velocities are for the γ ray of 77.3 keV. The splitting has the sign of eQVzz, for the ground level's tabulated quadrupole moment Q of +547 mb (Stone, IAEA, INDC(NDS)-0833, 2021). A site's number counts its element's sites in the structure's order.", "At Au1 the isomer shift comes out as +4.59 mm/s.", "At Au2 the isomer shift comes out as +4.68 mm/s.", "At Au3 the isomer shift comes out as +4.57 mm/s.", "By Löwdin's projections in the DFT code, Au1's d orbitals hold 9.43 electrons, and dxy + dx²−y² − (dxz + dyz)/2 − dz² is +0.41, with z along the axis of Vzz; Au2's d orbitals hold 9.43 electrons, and dxy + dx²−y² − (dxz + dyz)/2 − dz² is +0.40, with z along the axis of Vzz; Au3's d orbitals hold 9.43 electrons, and dxy + dx²−y² − (dxz + dyz)/2 − dz² is +0.41, with z along the axis of Vzz. These counts move charge from anions to cations, so they compare only between sites with like neighbours, and to about 0.03 electron. A positive imbalance makes Vzz more positive, but uneven p orbitals, which aren't counted, often outweigh it.", "The isomer shift is against a source in Pt, from the density at the nucleus by a straight line that is fitted to the measured shifts of 12 sites. It misses those by nearly a fifth of their range, so the shift isn't given as a value.", "The remaining notes are on the crystal's structure and ground state.", "An estimate puts this formula's other structure higher. It rests on a stored DFT result in the DFT code's r²SCAN, shifted by a fit to the scale of the DFT code's r²SCAN+rVV10. Only the shift depends on a structure that a learned potential relaxed.", "The ground state's band edges weren't searched for again with spin–orbit coupling, so its gap with that may be too wide."]}, "run_times": {"this_property": ["r²SCAN+rVV10 single point with electric field gradients (72 atoms, 18 k-points): 46 s on 16 vCPUs (Intel Xeon).", "r²SCAN+rVV10 single point (72 atoms, 18 k-points): 3.6 min on 16 vCPUs (Intel Xeon).", "Together these used 69 vCPU-minutes."]}}